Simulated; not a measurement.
{"formula": "CrRhPd2", "space_group": "P4/mmm", "property": "Bader charges", "method": {"name": "r²SCAN, with Bader's analysis of the density", "program": "our DFT code", "known_error": "In our tests on over 100 crystals, our DFT code's and VASP's mean charges of an element differed by 0.01 e in the median, and by about 0.3 e at most, in perchlorates, where our DFT code's match a calculation with all the electrons."}, "notes": ["A Bader charge is not an oxidation state: in a salt it's usually smaller, and in an alloy it also counts how the atoms share the space.", "Our own script averages the atoms' charges, and gives any maximum of the density on a bond between two like atoms of a non-metal or metalloid to those atoms.", "Electrons between the atoms, as in an electride, count as an atom's unless the density has a maximum there.", "The remaining notes are on the crystal's structure and ground state.", "r²SCAN puts the magnetic metals Cr, Fe and Co too low in energy beside many of their compounds, so one that has been made can seem unstable, most of all where that element is among its competing phases.", "r²SCAN can give a metal moments that are too large, or that the real one lacks, and can choose the wrong order."], "structure": {"cell": {"a": 3.861, "c": 3.852}, "sites": [["Cr", "1a", 0, 0, 0], ["Rh", "1c", 0.5, 0.5, 0], ["Pd", "2e", 0, 0.5, 0.5]], "relaxed_in": "r²SCAN", "starting_structure": "a calculated one from the Alexandria database"}, "values": {"mean_charges_e": {"Cr": 1.03, "Rh": -0.32, "Pd": -0.35}, "mean_basin_volumes_Å3": {"Cr": 10.3, "Rh": 15.9, "Pd": 15.6}}, "ground_state": {"method": "r²SCAN", "program": "our DFT code", "energy_above_hull_meV_per_atom": 74, "magnetic_order": "antiferromagnetic"}, "run_times": {"this_property": ["Our DFT code, r²SCAN single point with Bader charges (8 atoms, 9×9×9 k-mesh, spin-polarised): 49 s on 4 vCPUs (Intel Xeon)."]}}